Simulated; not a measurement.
{"formula": "Mn(SeO4)2", "space_group": "C2/m", "property": "electric field gradients and quadrupole couplings", "method": {"name": "r²SCAN+rVV10", "program": "dft", "known_error": "In our tests on 74 crystals, none a known magnet or with a U, 83 quadrupole couplings lay typically 10% from the measured ones, but small ones can be far off, and in four salts with nearly degenerate d orbitals Fe's Mössbauer splittings were mostly 1.6 to 3 times too large."}, "notes": ["The gradients are for atoms at rest. Vzz is the tensor's principal value of largest size. A coupling is the size of eQVzz/h, for the isotope's tabulated quadrupole moment Q (Stone, IAEA, INDC(NDS)-0833, 2021). A site's number counts its element's sites in the structure's order.", "The gradients are those of the magnetic state, whose order, uneven filling of the orbitals or slight distortion can give a site a gradient or an asymmetry that the structure's symmetry forbids. Where it makes a site's atoms differ, the largest is given. An NQR line leaves out the hyperfine field of that order, which would split it.", "The remaining notes are on the crystal's structure and ground state.", "Without a U, the gap in r²SCAN+rVV10 of a compound with moments on an open d shell can be several times too narrow.", "r²SCAN+rVV10 can choose the wrong magnetic order, or give one to a crystal that really has none."], "caution": "The crystal's structure or ground state is in some doubt; see the notes after the results.", "values": {"sites": {"Mn": {"Vzz_1e21_V_per_m2": -1.6, "asymmetry": 0.19, "Vzz_axis": "at 87° to its shortest bond (to O)", "isotope": "55Mn", "quadrupole_coupling_size_MHz": 12.8, "highest_NQR_line_MHz": 3.81}, "Se": {"Vzz_1e21_V_per_m2": -10.6, "asymmetry": 0.08}, "O1": {"Vzz_1e21_V_per_m2": 16.8, "asymmetry": 0.24, "isotope": "17O", "quadrupole_coupling_size_MHz": 10.4, "highest_NQR_line_MHz": 3.09}, "O2": {"Vzz_1e21_V_per_m2": 19.0, "asymmetry": 0.19, "isotope": "17O", "quadrupole_coupling_size_MHz": 11.7, "highest_NQR_line_MHz": 3.49}, "O3": {"Vzz_1e21_V_per_m2": 14.7, "asymmetry": 0.78, "isotope": "17O", "quadrupole_coupling_size_MHz": 9.09, "highest_NQR_line_MHz": 2.49}}}, "structure": {"cell": {"a": 9.315, "b": 6.88, "c": 4.669, "beta": 99.77}, "sites": [["Mn", "2a", 0, 0, 0], ["Se", "4i", 0.2017, 0, 0.6599], ["O", "4i", 0.1675, 0, 0.2967], ["O", "4i", 0.373, 0, 0.7568], ["O", "8j", 0.1035, 0.1778, 0.7924]], "relaxed_in": "r²SCAN+rVV10", "starting_structure": "a calculated one from the Alexandria database"}, "ground_state": {"method": "r²SCAN+rVV10", "program": "dft", "energy_above_hull_meV_per_atom": 172, "magnetic_order": "antiferromagnetic"}, "notes_on_the_results": {"notes": ["By Löwdin's projections, Mn's d orbitals hold 4.97 electrons, and dxy + dx²−y² − (dxz + dyz)/2 − dz² is +0.02, with z along the axis of Vzz. These counts move charge from anions to cations, so they compare only between sites with like neighbours, and to about 0.03 electron. A positive imbalance makes Vzz more positive, but uneven p orbitals, which aren't counted, often outweigh it.", "The remaining notes are on the crystal's structure and ground state.", "The crystal's relaxation moved far from the starting structure."]}, "run_times": {"this_property": ["r²SCAN+rVV10 single point with electric field gradients (22 atoms, 144 k-points, spin-polarised): 31 s on 16 vCPUs (AMD EPYC).", "r²SCAN+rVV10 single point (22 atoms, 144 k-points, spin-polarised): 38 s on 16 vCPUs (AMD EPYC).", "Together these used 18 vCPU-minutes."]}}